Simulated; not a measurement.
{"formula": "LiAl(PO4)(OH)", "space_group": "P-1", "property": "the electronic and static permittivities, Born charges and optical vibrations at Γ", "method": {"name": "the dielectric response, starting from the crystal as relaxed in r²SCAN+rVV10", "program": "our DFT code", "run_in": "r²SCAN+rVV10", "as_run": ["Our DFT code calculated the response to a field by perturbation theory in r²SCAN, and the vibrations at Γ from displacements in r²SCAN+rVV10, for the relaxed crystal."], "by_quantity": ["birefringence: r²SCAN, of the electrons alone, at long wavelengths; in size", "electronic permittivity: r²SCAN", "refractive index: r²SCAN, of the electrons alone, at long wavelengths"], "in_general": "Perturbation theory gives the electronic permittivity and, except in most magnets, the Born charges. Where it can't take the ground state's functional, another stands in. Harmonic vibrations give the ions' part. Against measurements, r²SCAN's electronic permittivity was typically 5% off (HSE06's 2%), at worst 31% high or 66% low, and the top frequency 3%. Across 120 crystals, r²SCAN's static permittivity was typically 4% off below 20, and 21% above. Our DFT code gives the electrons' response and force constants. A repeat uses VASP. Our own scripts take slopes where runs give only forces or Berry phases, impose symmetry and sum rules, find the modes, and apply Gonze and Lee's formulas."}, "notes": ["Our DFT code calculated the response to a field by perturbation theory in r²SCAN, and the vibrations at Γ from displacements in r²SCAN+rVV10, for the relaxed crystal."], "structure": {"cell": {"a": 5.015, "b": 5.178, "c": 7.008, "alpha": 106.55, "beta": 109.36, "gamma": 97.93}, "sites": [["Li", "2i", 0.251, 0.6097, 0.1844], ["Al", "1a", 0, 0, 0], ["Al", "1b", 0, 0, 0.5], ["H", "2i", 0.343, 0.0719, 0.3484], ["P", "2i", 0.3253, 0.6401, 0.7676], ["O", "2i", 0.1187, 0.6709, 0.8897], ["O", "2i", 0.1403, 0.9604, 0.275], ["O", "2i", 0.2605, 0.7878, 0.603], ["O", "2i", 0.3058, 0.3305, 0.662], ["O", "2i", 0.3564, 0.2377, 0.0699]], "relaxed_in": "r²SCAN+rVV10", "starting_structure": "a measured one from the Crystallography Open Database"}, "values": {"electronic_permittivity": "2.65 (in r²SCAN)", "static_permittivity": 6.8, "refractive_index": "1.627 (in r²SCAN)", "birefringence": "0.029 (in r²SCAN)", "lowest_optical_vibration_at_Γ_in_cm⁻¹": 144, "highest_vibration_at_Γ_without_the_longitudinal_shift_in_cm⁻¹": 3528, "highest_vibration_at_Γ_with_the_longitudinal_shift_in_cm⁻¹": 3554}, "notes_on_the_results": {"notes": ["Electronic permittivity ε∞, with the ions held: principal values of 2.61, 2.63 and 2.70, with a mean of 2.65. Well below the gap and above the vibrations, the mean gives a refractive index of 1.627, and the birefringence is 0.029.", "Born charges in e, as means over directions, with their range over an element's sites: Li +1.09, Al +3.12 to +3.23, H +0.56, P +3.44, O −1.72 to −1.49.", "Static permittivity, with the ions free and the cell held: principal values of 6.32, 6.81 and 7.36, with a mean of 6.83. Of the 4.18 that the ions add to the mean, 0.56 comes from the vibration at 457 cm⁻¹ (kinetic energy 44% O and 43% Al), 0.46 from that at 470 cm⁻¹ (60% O and 30% Al) and 0.37 from that at 379 cm⁻¹ (59% Al, 25% O and 13% Li). The lowest vibration that adds 0.1 or more is at 249 cm⁻¹ (73% Li and 16% Al), and adds 0.29. The polar vibrations' mean frequency, weighted by what each adds and taken over inverse squares, is 395 cm⁻¹. That leaves out those under 199 cm⁻¹, which together add only 0.09.", "Optical vibrations at Γ, without the longitudinal shift, run from 144 to 3528 cm⁻¹, and number 51. The lowest one's kinetic energy is 88% O and 10% P, and the highest one's 94% H. With the field that a long polar wave brings, the highest frequency in any direction is 3554 cm⁻¹."]}, "run_times": {"this_calculation": ["Our DFT code, r²SCAN+rVV10 finite-difference Γ-point phonons with their ground state (18 atoms, 72 k-points): 2.8 min on 16 vCPUs (Intel Xeon).", "Our DFT code, r²SCAN DFPT permittivity and Born charges with their ground state (18 atoms, 72 k-points, further k-points of its own for the field's response): 9 s on 16 vCPUs (AMD EPYC).", "Together these used 47 vCPU-minutes."]}}